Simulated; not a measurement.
{"formula": "Sr3AlSb3", "space_group": "Cmce", "property": "orbital make-up of the electronic states", "method": {"name": "r²SCAN+rVV10, with Löwdin's projections of the states", "program": "our DFT code", "known_error": "In our tests on 61 crystals, our DFT code and VASP agreed within 0.05 eV on a centre and 1 point on a share nine times in ten, but another choice of orbitals often changes a share by 10 to 60% of itself, and typically moves a centre by 0.1 eV, or by 0.3 for an early metal's d and 0.7 for a metal's p."}, "notes": ["Our DFT code projects the states on free atoms' orbitals, made orthogonal by Löwdin's method, and our own script averages over energy, so counts and shares are approximate.", "A shell's centre is the mean energy of the middle 80% of its filled states, over all its element's atoms, and its marks are the means around their 10% and 90% points. Its count includes its share of the bonds, so a formally empty shell has one too.", "Energies are from the valence-band top, and states are counted down to −17 eV. A shell may have gaps between its marks, so its centre is a mean and needn't be a level. Weight in a distant band can pull a mark far out, and the centre too.", "The shares of the highest filled and the lowest empty state are means over any states that are degenerate with them. Those within 0.3 eV can differ, since a flatter band nearby can outweigh that state.", "The rest of the states lies in shells that aren't named, such as most elements' outer s, or in no orbital, as between the atoms. Most metals' empty p shells aren't projected on, so their neighbours' counts and shares take in part of that weight.", "The empty d shell of Sr is projected on for the shares, and not for the counts.", "The d shell of Sr is wide enough to take in part of the neighbours' states, so its weight in the filled states can be too high.", "These states are calculated without spin–orbit coupling, which would split Sb 5p.", "The remaining notes are on the crystal's structure and ground state.", "Without spin–orbit coupling, a narrow gap in r²SCAN+rVV10 of a compound of Sb, Te, Hg or Tl can be too wide as well as too narrow.", "With spin–orbit coupling a gap in r²SCAN+rVV10 is usually too narrow, so it needn't be nearer the real one than the gap without."], "caution": "The crystal's structure or ground state is in some doubt; see the notes after the results.", "structure": {"cell": {"a": 20.419, "b": 6.906, "c": 13.525}, "sites": [["Sr", "8f", 0, 0.1888, 0.1466], ["Sr", "16g", 0.1758, 0.1968, 0.8702], ["Al", "8d", 0.4138, 0, 0], ["Sb", "8f", 0, 0.2126, 0.3929], ["Sb", "16g", 0.1605, 0.2114, 0.6223]], "relaxed_in": "r²SCAN+rVV10", "starting_structure": "a calculated one from the Materials Project"}, "values": {"filled_shells": {"Al 3p": {"electrons_per_atom": 2.1, "centre_eV": null, "lower_mark_eV": null, "upper_mark_eV": -1.7}, "Sb 5s": {"electrons_per_atom": 1.7, "centre_eV": -8.54, "lower_mark_eV": -9.6, "upper_mark_eV": -5.7}, "Sb 5p": {"electrons_per_atom": 4.5, "centre_eV": -1.52, "lower_mark_eV": -3.6, "upper_mark_eV": -0.5}}, "shares_within_0.3_eV_of_the_valence_band_top_percent": {"Sb 5p": 84, "Sr 4d": 12, "Al 3p": 1, "the rest": 3}, "shares_within_0.3_eV_of_the_conduction_band_bottom_percent": {"Sr 4d": 64, "Sb 5p": 16, "Al 3p": 3, "Sb 5s": 1, "the rest": 16}, "shares_of_the_highest_filled_state_percent": {"Sb 5p": 88, "Sr 4d": 7, "Sb 5s": 1, "the rest": 4}, "shares_of_the_lowest_empty_state_percent": {"Sr 4d": 68, "Sb 5p": 14, "Sb 5s": 1, "the rest": 17}}, "ground_state": {"method": "r²SCAN+rVV10", "program": "our DFT code", "energy_above_hull_meV_per_atom": 0, "magnetic_order": "none"}, "notes_on_the_results": {"notes": ["Part of Al 3p lies far down, among the s bands, which pull its lower mark down to −8.8 eV, and can pull its centre too, which comes out at −4.21 eV, so neither is given as a value.", "The remaining notes are on the crystal's structure and ground state.", "The ground state's band edges weren't searched for again with spin–orbit coupling, so its gap with that may be too wide."]}, "run_times": {"this_property": ["Our DFT code, r²SCAN+rVV10 single point with density of states, 2 runs (28 atoms, 75 k-points, 324-point k-mesh for the density of states): 2.2 to 2.5 min each on 16 vCPUs (AMD EPYC).", "Of these, the runs added for the analysis of the shells (methods run: r²SCAN+rVV10) used 35 vCPU-minutes.", "Of these, the runs added for the analysis of the band edges (methods run: r²SCAN+rVV10) used 40 vCPU-minutes.", "A calculation may also rest on runs that weren't added for it."]}}